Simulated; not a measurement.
{"formula": "TlHgCl3", "space_group": "Pnma", "property": "relaxed structure and ground state", "method": {"name": "vdW-DF2", "program": "VASP 6.6.1", "in_general": "The crystal is relaxed with density functional theory in VASP, a plane-wave PAW code, using vdW-DF2, a nonlocal van der Waals functional, with spin. DFT starts from a learned potential's guess (PET-MAD or PET-OMat) where that lies near the starting structure, and from the starting structure too where the guess goes far. A few collinear magnetic orders are tried wherever a moment survives, and the relaxation keeps the starting symmetry unless such an order lowers it. All this is at 0 K, for perfectly ordered crystals, without zero-point energy, spin–orbit coupling or a Hubbard U. VASP gives the energies, forces and stresses, and our own optimiser moves the atoms and the cell, with the stress corrected for the finite cutoff.", "caveats": ["Spin–orbit coupling, which is left out, may narrow this gap. In our tests on 202 insulators with thallium, pooled over methods from PBE and r²SCAN to hybrids and G₀W₀, it took 0.15 eV off the gap in the median, and up to 1.0."]}, "structure": {"cell": {"a": 9.544, "b": 4.484, "c": 14.477}, "sites": [["Tl", "4c", 0.0489, 0.25, 0.1685], ["Hg", "4c", 0.3275, 0.25, 0.9518], ["Cl", "4c", 0.2286, 0.25, 0.7918], ["Cl", "4c", 0.345, 0.25, 0.5153], ["Cl", "4c", 0.4555, 0.25, 0.1046]], "relaxed_in": "vdW-DF2", "starting_structure": "a calculated one from the Materials Project", "before_relaxation": {"space_group": "Pnma", "cell": {"a": 9.248, "b": 4.37, "c": 14.073}, "sites": [["Tl", "4c", 0.048, 0.25, 0.1662], ["Hg", "4c", 0.3273, 0.25, 0.9534], ["Cl", "4c", 0.2277, 0.25, 0.7953], ["Cl", "4c", 0.3445, 0.25, 0.5162], ["Cl", "4c", 0.4571, 0.25, 0.1034]]}}, "values": {"volume_Å3_per_atom": 30.98, "density_g_per_cm3": 5.48, "formation_energy_eV_per_atom": -0.952, "band_gap_eV": 2.28, "least_direct_gap_eV": 2.28, "magnetic_order": "none"}, "notes_on_the_results": {"notes": ["Relaxed TlHgCl₃: space group Pnma, 20 atoms in the primitive cell, 30.98 Å³ per atom, 5.48 g/cm³", "Neighbours: Tl has 8 Cl at 3.30 to 3.57 Å [1 more Cl at 3.99 Å]. Hg has 6 Cl (2 at 2.50 to 2.53 and 4 at 2.93 to 3.16 Å, the nearest two 173° apart). Cl1 has 1 Hg at 2.50 Å and 4 Tl (2 at 3.52 and 2 at 3.57 Å). Cl2 has 2 Hg at 2.93 Å (100° apart) and 3 Tl (1 at 3.30 and 2 at 3.31 Å). Cl3 has 3 Hg (1 at 2.53 and 2 at 3.16 Å) and 1 Tl at 3.40 Å.", "Formation energy: −0.952 eV per atom, from hcp Tl (space group P6_3/mmc), fcc Hg (space group Fm-3m, not its usual form) and Cl₂ molecules.", "Magnetism: no moments survive from a start with parallel spins.", "Band gap (vdW-DF2): 2.28 eV, direct, at the zone-boundary point k = (0, 0, 0.5). Spin–orbit coupling, which is left out, may narrow this gap. In our tests on 202 insulators with thallium, pooled over methods from PBE and r²SCAN to hybrids and G₀W₀, it took 0.15 eV off the gap in the median, and up to 1.0. Here k is in the reciprocal axes of the conventional cell."]}, "run_times": {"this_calculation": ["VASP, vdW-DF2 single point (20 atoms, 8 k-points, spin-polarised, light settings): 1.9 min on 32 vCPUs (AMD EPYC).", "The learned potential PET-OMat, finite-difference Hessian to precondition DFT's relaxation, 2 runs (20 atoms): 13 to 15 s each on 4 vCPUs (AMD EPYC).", "VASP, vdW-DF2 relaxation, 2 runs (20 atoms): 9.1 min (36 k-points, 3 steps) and 11 min (8 k-points, 7 steps) on 32 vCPUs (AMD EPYC).", "VASP, vdW-DF2 single point with band energies (20 atoms, 16 k-points, bands at 62 k-points): 6.5 min on 32 vCPUs (AMD EPYC).", "Together these used 15 vCPU-hours."]}}